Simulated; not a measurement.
{"formula": "Pd2Al", "space_group": "Pnma", "property": "Raman spectrum", "method": {"name": "harmonic modes at Γ, from force constants by perturbation theory in r²SCAN", "program": "The DFT code, with our own scripts for the modes and their symmetries", "known_error": "In our tests on 8 metals, half of 23 measured Raman lines were met within 2.1%, but three were 13 to 15% off."}, "notes": ["The lines' areas aren't calculated.", "The k-points can move a metal's low modes far: in our tests a denser mesh raised one by half in one metal, and made a large imaginary one real in another."], "caution": "Some of these results are doubtful; see the notes after them.", "structure": {"cell": {"a": 5.422, "b": 4.068, "c": 7.8}, "sites": [["Pd", "4c", 0.0425, 0.25, 0.2114], ["Pd", "4c", 0.1647, 0.25, 0.5667], ["Al", "4c", 0.1949, 0.25, 0.8951]], "relaxed_in": "r²SCAN", "starting_structure": "a calculated one from the Materials Project"}, "values": {"lines_allowed_by_symmetry": 18, "strongest_line_cm-1": null, "strongest_line_percent_of_area": null, "strongest_line_efficiency_1e-9_per_cm_per_sr": null, "total_efficiency_1e-9_per_cm_per_sr": null, "lines": [{"frequency_cm-1": 80, "symmetry": "Ag", "kinetic_energy_and_motion": "Pd 95%"}, {"frequency_cm-1": 97, "symmetry": "Ag", "kinetic_energy_and_motion": "Pd 78%, Al 22%"}, {"frequency_cm-1": 108, "symmetry": "B1g", "kinetic_energy_and_motion": "Pd 99%"}, {"frequency_cm-1": 113, "symmetry": "B2g", "kinetic_energy_and_motion": "Pd 85%, Al 15%"}, {"frequency_cm-1": 118, "symmetry": "Ag", "kinetic_energy_and_motion": "Pd 97%"}, {"frequency_cm-1": 119, "symmetry": "B3g", "kinetic_energy_and_motion": "Pd 94%"}, {"frequency_cm-1": 128, "symmetry": "B2g", "kinetic_energy_and_motion": "Pd 92%"}, {"frequency_cm-1": 151, "symmetry": "B3g", "kinetic_energy_and_motion": "Pd 94%"}, {"frequency_cm-1": 152, "symmetry": "B2g", "kinetic_energy_and_motion": "Pd 100%"}, {"frequency_cm-1": 152, "symmetry": "B1g", "kinetic_energy_and_motion": "Pd 78%, Al 22%"}, {"frequency_cm-1": 160, "symmetry": "Ag", "kinetic_energy_and_motion": "Pd 83%, Al 17%"}, {"frequency_cm-1": 203, "symmetry": "B2g", "kinetic_energy_and_motion": "Pd 91%"}, {"frequency_cm-1": 232, "symmetry": "Ag", "kinetic_energy_and_motion": "Al 65%, Pd 35%"}, {"frequency_cm-1": 242, "symmetry": "B2g", "kinetic_energy_and_motion": "Al 75%, Pd 25%"}, {"frequency_cm-1": 294, "symmetry": "Ag", "kinetic_energy_and_motion": "Al 88%"}, {"frequency_cm-1": 298, "symmetry": "B1g", "kinetic_energy_and_motion": "Al 77%, Pd 23%"}, {"frequency_cm-1": 301, "symmetry": "B2g", "kinetic_energy_and_motion": "Al 93%"}, {"frequency_cm-1": 305, "symmetry": "B3g", "kinetic_energy_and_motion": "Al 88%"}], "optical_modes_by_where_symmetry_allows_them": {"Raman": "6Ag + 3B1g + 6B2g + 3B3g", "infrared": "5B1u + 2B2u + 5B3u", "neither Raman nor infrared": "3Au"}}, "ground_state": {"method": "r²SCAN", "program": "dft", "energy_above_hull_meV_per_atom": 0, "magnetic_order": "none"}, "notes_on_the_results": {"notes": ["In r²SCAN the crystal has no gap, so any laser would be in resonance.", "A separate calculation of its harmonic spectrum, by frozen waves, found no imaginary mode at its own wavevectors.", "The remaining notes are on the crystal's structure and ground state.", "Learned potentials relaxed some other structures of this formula and put them higher, and DFT didn't calculate them, so one may still be lower."]}, "run_times": {"this_property": ["r²SCAN DFPT Γ-point phonons with their ground state (12 atoms, 504 k-points): 16 min on 16 vCPUs (AMD EPYC)."]}}